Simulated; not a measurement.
{"formula": "Nb3Cr3N", "space_group": "Fd-3m", "property": "relaxed structure and formation energy", "method": {"name": "r²SCAN", "program": "dft", "known_error": "On magnetic metals in our tests, it missed measured formation enthalpies by 0.08 eV per atom and volumes by 2% on average. Its competing phases and elements may have used one too. Put on one zero, their energies agreed within 0.13 meV per atom in nine of ten, but about one magnetic run in fifty ended in another state."}, "notes": ["A learned potential took the relaxation's first steps, and DFT finished it. No distortion of lower symmetry was looked for, except any that an order of spins or orbitals brings, so the crystal may be unstable against one.", "The hull is built from a list of measured and predicted phases of these elements, in the same method. Most of those were relaxed by a learned potential and then loosely by DFT, which in a few left the potential's cell as it was.", "In our tests the cohesive energies of 22 transition metals missed by 0.4 eV per atom on average, and a compound carries its elements' errors in proportion.", "The states at the Fermi level are averaged over about 0.1 eV.", "A label such as Cr1 counts that element's sites, in the structure's order.", "The formation energy is relative to bcc Nb, antiferromagnetic bcc Cr and N₂ molecules.", "Our list of phases has no other structure of this formula, so none was compared.", "r²SCAN can give a metal moments that are too large, or that the real one lacks, and can choose the wrong order.", "r²SCAN puts the magnetic metals Cr, Fe and Co too low in energy beside many of their compounds, so this crystal's energy above the hull may be too high."], "values": {"formation_energy_eV_per_atom": -0.345, "energy_above_hull_meV_per_atom": 107, "cohesive_energy_eV_per_atom": 5.28, "band_gap_eV": 0.0, "states_at_fermi_level_per_eV_per_atom": 0.69, "unenhanced_sommerfeld_coefficient_mJ_per_K2_per_mol_of_atoms": 1.62, "density_g_per_cm3": 7.92, "volume_Å3_per_atom": 13.44, "magnetic_order": "ferrimagnetic", "kind_of_order_is_decided_in_this_method": true, "net_moment_μB_per_formula_unit": 0.67, "dimensions_of_bonding": 3, "is_polar": false, "nearest_neighbours_Å": {"Nb–N": 2.17, "Cr–Cr": 2.45}, "neighbours": {"Nb": "2 N at 2.17 Å (138° apart), 6 Cr (2 at 2.78, 2 at 2.91 and 2 at 2.92 Å) and 8 Nb (4 at 3.01 and 4 at 3.12 Å)", "Cr1": "6 Cr at 2.45 Å and 6 Nb at 2.91 Å [icosahedron]", "Cr2": "6 Cr (3 at 2.45 and 3 at 2.56 Å) and 6 Nb (3 at 2.78 and 3 at 2.92 Å) [icosahedron]", "N": "6 Nb at 2.17 Å [NNb₆ octahedron]"}, "lowest_mixture_of_other_formulas": [{"formula": "Nb2N", "space_group": "P-31m", "share_of_atoms": 0.429, "formation_energy_eV_per_atom": -1.052, "structure_is_from": "the Materials Project"}, {"formula": "Cr", "share_of_atoms": 0.429}, {"formula": "Nb", "share_of_atoms": 0.143}], "energy_above_that_mixture_meV_per_atom": 107}, "structure": {"origin_choice": 2, "cell": {"a": 11.461}, "sites": [["Nb", "48f", 0.4326, 0.125, 0.125], ["Cr", "16c", 0, 0, 0], ["Cr", "32e", 0.2039, 0.2039, 0.2039], ["N", "16d", 0.5, 0.5, 0.5]], "relaxed_in": "r²SCAN", "before_relaxation": {"source": "a calculated one from the Materials Project", "space_group": "Fd-3m", "origin_choice": 2, "cell": {"a": 11.502}, "sites": [["Nb", "48f", 0.4318, 0.125, 0.125], ["Cr", "16c", 0, 0, 0], ["Cr", "32e", 0.2031, 0.2031, 0.2031], ["N", "16d", 0.5, 0.5, 0.5]]}}, "notes_on_the_results": {"notes": ["The relaxed crystal is itself among the listed phases, one from the Materials Project, and the Materials Project or the COD lists a sample in its space group."]}, "run_times": {"relaxation_and_ground_state": ["The learned potential PET-OMat, first guess at the structure, which DFT may not use (28 atoms): 11 s on 4 vCPUs (Intel Xeon).", "r²SCAN single point (28 atoms, 3×3×3 k-mesh, spin-polarised): 57 s on 4 vCPUs (AMD EPYC).", "r²SCAN single point, 18 runs (spin-polarised, light settings): from 26 s to 8.6 min (both of those: 28 atoms, 5×5×5 k-mesh) on 16 vCPUs (AMD EPYC), summing to 69 min.", "r²SCAN single point, 8 runs (28 atoms, 5×5×5 k-mesh, spin-polarised, light settings): 4.7 to 21 min each on 32 vCPUs, summing to 1.8 h.", "r²SCAN relaxation, 3 runs (28 atoms, 5×5×5 k-mesh): from 13 s (5 steps) to 40 s (spin-polarised, 8 steps) on 16 vCPUs (AMD EPYC), summing to 79 s.", "r²SCAN single point (28 atoms, 5×5×5 k-mesh, light settings): 15 s on 4 vCPUs (AMD EPYC).", "r²SCAN single point, 11 runs (28 atoms, spin-polarised): from 11 s to 49 s (both of those: 5×5×5 k-mesh, light settings) on 16 vCPUs (AMD EPYC), summing to 4.2 min.", "r²SCAN single point, with its SCF unconverged, 4 runs (28 atoms, 5×5×5 k-mesh, spin-polarised, light settings): 9.4 to 21 min each on 16 vCPUs (AMD EPYC), summing to 60 min.", "r²SCAN relaxation, 2 runs (28 atoms, 5×5×5 k-mesh, spin-polarised, 9 steps): 4.6 to 20 min each on 16 vCPUs (AMD EPYC).", "r²SCAN single point with band energies (28 atoms, 6×6×6 k-mesh, bands at 29 k-points, spin-polarised): 29 s on 16 vCPUs (AMD EPYC).", "Together these used 99 vCPU-hours."]}}